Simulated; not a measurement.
{"formula": "MgZn4O5", "space_group": "P3m1", "property": "refractive index and optical absorption", "method": {"name": "r²SCAN by independent particles, moved to HSE06's gap, without excitons, local fields, phonons or spin–orbit coupling", "program": "dft", "known_error": "In our tests on 54 crystals with direct gaps over 1.2 eV, it missed the refractive index measured below the gap by 3% on average, while Abbe numbers were about a quarter too high, and absorption near the edge was often only half the measured."}, "notes": ["The onsets share the error of HSE06's gap. In our tests on 31 oxides and halides of Zn, Cd, Ga, In, Ge, Sn or Sb, HSE06's gap was nearly always narrower than the measured one, by 0.55 eV on average.", "The remaining notes are on the crystal's structure and ground state.", "The gap of an oxide of Zn, Cd, In or tetravalent Sn in r²SCAN is often half the real one."], "values": {"refractive_index_at_long_wavelengths": 1.87, "electronic_permittivity": 3.51, "refractive_index_at_589_nm": 1.95, "refractive_index_at_589_nm_by_polarisation": {"across c": 1.95, "along c": 1.94}, "birefringence_at_long_wavelengths": 0.002, "birefringence_at_589_nm": 0.005, "abbe_number": null, "onset_of_direct_absorption_at_1_per_μm_eV": 2.74, "onset_above_band_gap_eV": 0.01, "onset_of_direct_absorption_at_10_per_μm_eV": 3.93, "direct_absorption_at_589_nm_per_μm": 0, "efficiency_of_an_ideal_solar_cell_0.5_μm_thick_by_direct_absorption_percent": 8.0}, "structure": {"cell": {"a": 3.246, "c": 25.893}, "sites": [["Mg", "1a", 0, 0, 0], ["Mg", "1a", 0, 0, 0.1992], ["Zn", "1a", 0, 0, 0.3981], ["Zn", "1a", 0, 0, 0.5985], ["Zn", "1a", 0, 0, 0.7991], ["Zn", "1b", "1/3", "2/3", 0.0984], ["Zn", "1b", "1/3", "2/3", 0.2977], ["Zn", "1b", "1/3", "2/3", 0.4983], ["Zn", "1b", "1/3", "2/3", 0.6988], ["Zn", "1b", "1/3", "2/3", 0.8992], ["O", "1a", 0, 0, 0.1228], ["O", "1a", 0, 0, 0.3215], ["O", "1a", 0, 0, 0.5219], ["O", "1a", 0, 0, 0.7225], ["O", "1a", 0, 0, 0.9236], ["O", "1b", "1/3", "2/3", 0.0221], ["O", "1b", "1/3", "2/3", 0.2214], ["O", "1b", "1/3", "2/3", 0.4217], ["O", "1b", "1/3", "2/3", 0.6222], ["O", "1b", "1/3", "2/3", 0.8227]], "relaxed_in": "r²SCAN", "starting_structure": "a calculated one from the Materials Project"}, "ground_state": {"method": "r²SCAN", "program": "dft", "energy_above_hull_meV_per_atom": 22, "magnetic_order": "none"}, "notes_on_the_results": {"notes": ["Every transition is moved up by 1.27 eV, which makes the least direct gap 2.73 eV, as in HSE06. That is also its band gap.", "The transition across r²SCAN's least direct gap, at Γ, is allowed: its Kane energy 2|p|²/m is 2.4 eV, as a mean over polarisations (3.6 across c and 0.00 along c). That is summed over the 2 transitions within about 0.03 eV of the lowest.", "Some polarisation reaches 1 per μm at 2.73 eV, and at 2.92 eV all of them do, a spread of 0.19 eV. By axis, it is first reached at 2.73 eV across c and 2.92 eV along c.", "Up to 10 eV, the mean ε₂, smoothed, has a peak of 2.5 at 9.1 eV.", "The mean index rises by 0.0907 from 656 to 486 nm, for an Abbe number of 10.4, which doesn't count, since the crystal absorbs at or near those wavelengths.", "Sunlight (AM1.5G) offers 3.7 mA/cm² above the band gap of 2.73 eV, of which a film 500 nm thick on a mirror, with no reflection at its front, absorbs 3.6. With only the radiative loss of a perfect absorber with that gap, a film's efficiency would be 8.0%."]}, "run_times": {"this_property": ["HSE06 single point (20 atoms, 144 k-points): 27 min on 16 vCPUs (AMD EPYC).", "r²SCAN single point with independent-particle optics, 2 runs (20 atoms, 144 k-points): 38 s (1 k-point for the optics, 26 empty bands) and 5.2 min (54 empty bands) on 4 vCPUs (AMD EPYC).", "Together these used 7.6 vCPU-hours."]}}